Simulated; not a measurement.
{"material": "amorphous SiO₂/largely crystalline HfO₂ with an oxide layer of 75% Zr and 25% P", "family": "dipole layers between amorphous silica and largely crystalline hafnia", "design": {"dopant": "P", "codopant": "Zr", "share": 75}, "added_cations_1e14_per_cm2": {"P": 1.81, "Zr": 5.44}, "method": "Learned potentials made this structure. NEP89 quenched the two films, and PET-MAD relaxed them, and then, with every mass set to 25 u, melted the middle of the stack at 5000 K, held it at 3200 K for 4.5 ps, cooled it to 1400 K in 9 ps and then to 100 K, and relaxed it. r²SCAN at 500 eV (PAW, Γ point, dipole correction) then relaxed it for up to 12 steps, towards 0.12 eV/Å. Atoms tagged 0 stayed where the potentials put them, and those tagged 2 moved as one body. The undoped stacks' and crystalline oxides' values were calculated beforehand in the DFT code, with the same PAW files. A threshold shift is the vacuum step of a blank, which is the same stack with a layer of HfO₂, less this stack's. In trials with P alone, no chain of bonds joined the silica to the hafnia in 3 of 16 cells. The shift of such a cell is that of two separate faces with the oxide between them, and not of a bonded gate stack.", "check_against_measurements": "This method missed its check: for six elements, differences between mean shifts were 0.32 V off, where 0.25 was allowed and predicting no change gives 0.44. That supports a large change's direction, and not its size. The other quantities are unchecked. No measured shift was compared for P. No measured shift was compared for Zr.", "limits": "There is no silicon channel, gate metal or fixed charge, and the layer was put at the interface by hand. The potentials have no explicit long-range electrostatics. PET-MAD's energies favour large dipoles more than r²SCAN's do, so it probably exaggerates differences between layers. The slab's free faces can set its gap. The melt's height is fixed by an assumed volume for each oxide, which the added thickness mostly repeats.", "note": "This is one small glass. Its step scatters from glass to glass by 0.6 to 1.2 V, depending on the layer, so only the mean of many is a prediction. A state's shares are as the DFT code divides it among the atoms, and another division would give other shares.", "zero_of_the_shifts": "The blank only adds HfO₂ to HfO₂, which should shift nothing, yet its vacuum step lies 0.26 ± 0.05 V from that of the stack with no layer, for an unknown cause. So the zero of these shifts is unsure by about that much, and those from the blank were mostly more negative than the measured ones. This layer's mean shift is negative from the blank and positive from the stack with no layer, so the calculation doesn't show which way it moves a threshold.", "threshold_shift_of_all_cells_V": {"mean": -0.114, "standard_error": 0.075, "cells": 125, "mean_from_the_stack_with_no_layer": 0.138}, "r2SCAN": {"vacuum_step_hafnia_less_silica_eV": -1.866, "slab_gap_eV": 3.958, "highest_filled_state_shares": {"O": 0.94, "Si": 0.0, "Hf": 0.06, "Zr": 0.0, "P": 0.0}, "lowest_empty_state_shares": {"O": 0.33, "Si": 0.01, "Hf": 0.07, "Zr": 0.58, "P": 0.01}, "threshold_shift_V": 0.306, "largest_force_left_eV_per_angstrom": 0.048, "dopants": {"P": {"effective_coordination_number": 3.94, "oxygen_bond_angstrom": 1.537, "share_of_its_oxygens_on_Si": 0.0, "share_of_its_oxygens_on_Hf": 0.25}, "Zr": {"effective_coordination_number": 4.72, "oxygen_bond_angstrom": 2.033, "share_of_its_oxygens_on_Si": 0.42, "share_of_its_oxygens_on_Hf": 0.38}}, "Si_O_Si_bridges": 41, "oxygens_on_one_Si": 14, "O_O_bonds": 0}, "structure_from_the_learned_potentials": {"cell_angstrom": [10.5, 10.5, 30.0], "elements": "O O Si O O O O Si Si O O Si O O O Si O O Si Si Si O O Si O O O Si O O Si Si O O O O O Si Si O O O Si Si O O Si O O Si O O O O O O O O O Si O Si Si O O O O Si Si O O Si O Hf O Hf O Hf Hf O O Hf Hf O O O O Hf O O O O O O O Hf O Hf O Hf O Hf O O Hf O O Hf O O O Hf O Hf O O O O O Hf O O O Hf O O O O Hf Hf O Hf Hf Hf O O O Hf O O O O O Hf O Zr P O Zr O O O O O O O Zr P O O Zr O O O O Zr O O Zr", "tags": "0111010001010011100100100000110011000100101011101110101000011010111101111122111211212222112221121111121221112222222211111211121212211212222112221111111111111111111111111", "positions_angstrom": [[2.293, 9.936, 7.45], [7.822, 0.6, 10.367], [5.85, 7.71, 12.399], [3.1, 5.113, 11.175], [10.026, 10.475, 7.656], [1.969, 7.031, 12.554], [7.614, 9.796, 6.347], [3.198, 8.731, 6.856], [0.568, 2.601, 8.923], [3.57, 1.008, 16.672], [9.346, 1.275, 5.559], [6.056, 10.093, 14.407], [1.461, 1.271, 8.931], [9.196, 4.045, 5.69], [5.454, 3.24, 11.976], [6.993, 6.627, 9.907], [9.796, 8.342, 11.879], [6.15, 9.936, 8.502], [1.002, 10.329, 8.35], [6.898, 4.008, 11.978], [3.392, 6.002, 7.732], [3.493, 7.612, 8.009], [7.114, 4.362, 13.612], [0.441, 7.893, 6.056], [5.853, 1.203, 6.541], [0.282, 7.858, 7.697], [1.754, 5.787, 7.799], [6.083, 5.442, 6.998], [8.412, 7.513, 9.748], [5.212, 0.704, 10.958], [0.398, 6.431, 8.508], [9.341, 2.633, 6.479], [7.051, 5.257, 10.89], [3.68, 2.679, 10.177], [2.081, 8.043, 5.784], [0.166, 2.857, 7.381], [4.703, 9.292, 6.374], [3.007, 4.098, 9.923], [6.062, 10.117, 6.886], [10.09, 9.16, 5.474], [4.88, 4.112, 15.319], [6.029, 2.026, 9.001], [3.322, 4.653, 15.282], [9.2, 10.286, 6.25], [0.369, 9.392, 9.671], [1.438, 3.808, 9.573], [4.94, 0.248, 16.918], [9.614, 5.577, 7.912], [10.014, 1.205, 11.972], [4.402, 2.058, 11.486], [9.693, 2.44, 9.734], [6.267, 6.156, 8.441], [4.578, 6.748, 12.74], [4.55, 5.86, 6.531], [1.632, 9.982, 12.625], [10.116, 6.56, 5.544], [7.469, 5.895, 6.224], [5.995, 3.833, 7.002], [8.076, 2.392, 7.459], [6.307, 0.596, 9.731], [5.68, 9.177, 13.114], [9.087, 5.544, 6.335], [8.893, 1.733, 10.951], [3.85, 4.76, 8.702], [5.128, 9.664, 15.712], [2.897, 4.968, 13.777], [6.032, 7.664, 10.769], [3.166, 5.977, 12.53], [6.465, 2.39, 7.484], [8.015, 2.905, 11.647], [0.353, 6.785, 10.048], [9.911, 8.149, 10.295], [6.369, 4.839, 20.639], [8.489, 1.264, 20.476], [4.682, 0.503, 22.516], [8.174, 1.764, 24.095], [10.256, 7.114, 20.207], [10.018, 3.33, 18.805], [2.879, 3.194, 19.321], [6.42, 2.916, 24.524], [4.45, 4.585, 18.825], [5.309, 5.593, 17.08], [9.92, 4.35, 22.993], [10.334, 2.047, 20.518], [4.682, 5.752, 22.51], [9.927, 0.474, 24.469], [1.171, 0.508, 22.512], [4.676, 7.012, 24.092], [1.467, 1.884, 18.512], [8.423, 2.325, 15.387], [9.93, 8.165, 24.522], [8.178, 8.48, 22.709], [4.679, 8.479, 22.704], [6.086, 9.529, 20.804], [9.076, 5.071, 18.471], [4.675, 1.764, 24.095], [1.173, 0.837, 14.89], [4.461, 5.956, 20.375], [8.899, 1.414, 18.389], [6.229, 3.271, 19.181], [5.347, 6.932, 18.714], [1.172, 1.765, 24.094], [2.863, 1.827, 20.731], [1.171, 3.232, 22.702], [1.174, 7.015, 24.089], [2.962, 9.862, 20.863], [0.898, 9.682, 18.861], [1.787, 1.745, 16.454], [6.431, 0.474, 24.467], [4.674, 3.226, 22.7], [2.924, 5.723, 24.454], [9.927, 9.602, 22.996], [8.17, 5.758, 22.512], [2.923, 4.345, 22.99], [8.172, 3.231, 22.704], [1.166, 5.756, 22.509], [4.981, 10.053, 18.411], [4.561, 2.104, 18.928], [7.857, 7.48, 19.802], [9.767, 8.644, 19.065], [1.298, 4.488, 18.924], [2.924, 8.162, 24.52], [6.449, 1.587, 20.419], [4.566, 0.565, 20.37], [10.073, 4.615, 20.924], [6.425, 5.723, 24.468], [7.962, 9.476, 18.124], [6.424, 8.164, 24.526], [1.251, 5.877, 20.418], [6.43, 9.598, 22.998], [8.182, 0.507, 22.513], [1.246, 0.488, 20.306], [8.434, 5.592, 20.23], [6.423, 4.349, 22.994], [9.172, 4.736, 15.385], [9.922, 2.916, 24.522], [2.924, 0.473, 24.462], [8.176, 7.012, 24.096], [2.923, 2.914, 24.52], [7.18, 7.096, 13.074], [9.712, 9.992, 20.752], [1.177, 8.482, 22.698], [9.921, 5.724, 24.464], [2.928, 9.598, 22.995], [2.435, 3.498, 15.94], [7.93, 6.225, 14.625], [10.36, 8.32, 15.991], [6.282, 1.243, 16.786], [6.361, 2.804, 15.16], [0.03, 3.058, 14.094], [8.18, 3.274, 19.869], [6.503, 3.89, 17.273], [9.947, 9.787, 16.297], [6.662, 6.564, 16.022], [10.214, 7.572, 17.307], [3.521, 5.904, 16.29], [6.412, 8.619, 19.094], [9.685, 3.309, 15.3], [2.865, 7.032, 20.252], [2.997, 4.533, 20.906], [0.79, 8.401, 13.201], [7.562, 10.005, 14.988], [9.448, 7.692, 14.87], [10.395, 2.939, 16.651], [5.809, 1.22, 14.132], [8.311, 0.411, 16.648], [3.184, 1.858, 12.54], [1.212, 8.338, 15.3], [1.248, 1.372, 13.003]]}, "structure_after_r2SCAN": {"cell_angstrom": [10.5, 10.5, 30.0], "elements": "O O Si O O O O Si Si O O Si O O O Si O O Si Si Si O O Si O O O Si O O Si Si O O O O O Si Si O O O Si Si O O Si O O Si O O O O O O O O O Si O Si Si O O O O Si Si O O Si O Hf O Hf O Hf Hf O O Hf Hf O O O O Hf O O O O O O O Hf O Hf O Hf O Hf O O Hf O O Hf O O O Hf O Hf O O O O O Hf O O O Hf O O O O Hf Hf O Hf Hf Hf O O O Hf O O O O O Hf O Zr P O Zr O O O O O O O Zr P O O Zr O O O O Zr O O Zr", "tags": "0111010001010011100100100000110011000100101011101110101000011010111101111122111211212222112221121111121221112222222211111211121212211212222112221111111111111111111111111", "positions_angstrom": [[2.293, 9.936, 7.45], [7.85, 0.544, 10.298], [5.885, 7.604, 12.319], [3.184, 5.016, 11.159], [10.026, 10.475, 7.656], [2.041, 6.986, 12.381], [7.614, 9.796, 6.347], [3.198, 8.731, 6.856], [0.568, 2.601, 8.923], [3.784, 0.852, 16.386], [9.346, 1.275, 5.559], [6.221, 9.994, 14.178], [1.461, 1.271, 8.931], [9.196, 4.045, 5.69], [5.514, 3.237, 11.863], [7.04, 6.595, 9.858], [9.831, 8.365, 11.85], [6.15, 9.936, 8.502], [1.002, 10.329, 8.35], [6.974, 3.959, 11.861], [3.392, 6.002, 7.732], [3.493, 7.612, 8.009], [7.217, 4.312, 13.484], [0.441, 7.893, 6.056], [5.853, 1.203, 6.541], [0.282, 7.858, 7.697], [1.754, 5.787, 7.799], [6.083, 5.442, 6.998], [8.421, 7.532, 9.721], [5.248, 0.674, 10.935], [0.398, 6.431, 8.508], [9.341, 2.633, 6.479], [7.171, 5.199, 10.795], [3.684, 2.613, 10.116], [2.081, 8.043, 5.784], [0.166, 2.857, 7.381], [4.703, 9.292, 6.374], [3.027, 4.047, 9.895], [6.062, 10.117, 6.886], [10.09, 9.16, 5.474], [4.996, 3.989, 15.092], [6.029, 2.026, 9.001], [3.432, 4.524, 15.156], [9.2, 10.286, 6.25], [0.38, 9.389, 9.649], [1.445, 3.792, 9.586], [5.157, 0.1, 16.677], [9.614, 5.577, 7.912], [10.044, 1.057, 11.864], [4.464, 2.043, 11.418], [9.693, 2.438, 9.716], [6.267, 6.156, 8.441], [4.635, 6.648, 12.739], [4.55, 5.86, 6.531], [1.827, 9.927, 12.27], [10.116, 6.56, 5.544], [7.469, 5.895, 6.224], [5.995, 3.833, 7.002], [8.076, 2.392, 7.459], [6.325, 0.583, 9.706], [5.746, 9.11, 12.911], [9.087, 5.544, 6.335], [8.92, 1.65, 10.894], [3.85, 4.76, 8.702], [5.338, 9.51, 15.484], [2.877, 4.912, 13.717], [6.014, 7.556, 10.7], [3.213, 5.911, 12.482], [6.465, 2.39, 7.484], [8.06, 2.808, 11.622], [0.344, 6.784, 10.044], [9.915, 8.16, 10.265], [6.622, 4.566, 20.286], [8.727, 0.98, 20.14], [4.946, 0.204, 22.16], [8.438, 1.466, 23.739], [10.49, 6.837, 19.869], [10.258, 3.076, 18.514], [3.129, 2.934, 18.944], [6.684, 2.617, 24.168], [4.714, 4.322, 18.481], [5.516, 5.407, 16.802], [10.184, 4.052, 22.636], [10.562, 1.76, 20.222], [4.945, 5.454, 22.154], [10.191, 0.176, 24.113], [1.435, 0.21, 22.155], [4.94, 6.714, 23.736], [1.666, 1.617, 18.19], [8.622, 2.161, 15.059], [10.194, 7.867, 24.166], [8.441, 8.182, 22.352], [4.943, 8.181, 22.347], [6.371, 9.263, 20.462], [9.282, 4.797, 18.134], [4.939, 1.466, 23.739], [1.282, 0.61, 14.608], [4.71, 5.681, 20.05], [9.169, 1.177, 18.063], [6.496, 3.0, 18.827], [5.577, 6.688, 18.444], [1.436, 1.467, 23.737], [3.102, 1.564, 20.357], [1.435, 2.934, 22.346], [1.437, 6.717, 23.732], [3.22, 9.595, 20.519], [1.143, 9.409, 18.52], [1.97, 1.519, 16.156], [6.695, 0.176, 24.11], [4.938, 2.928, 22.344], [3.187, 5.424, 24.098], [10.191, 9.304, 22.639], [8.434, 5.46, 22.155], [3.186, 4.047, 22.633], [8.435, 2.933, 22.348], [1.43, 5.457, 22.152], [5.183, 9.819, 18.124], [4.824, 1.848, 18.599], [8.104, 7.231, 19.429], [9.994, 8.391, 18.742], [1.542, 4.228, 18.588], [3.188, 7.864, 24.164], [6.691, 1.341, 20.104], [4.818, 0.312, 20.038], [10.324, 4.334, 20.558], [6.689, 5.424, 24.112], [8.202, 9.285, 17.825], [6.688, 7.866, 24.169], [1.501, 5.613, 20.069], [6.694, 9.3, 22.641], [8.446, 0.209, 22.157], [1.493, 0.216, 19.957], [8.685, 5.354, 19.887], [6.687, 4.051, 22.638], [9.365, 4.572, 15.112], [10.186, 2.618, 24.166], [3.188, 0.175, 24.106], [8.44, 6.714, 23.74], [3.187, 2.616, 24.164], [7.24, 7.016, 12.97], [9.97, 9.702, 20.419], [1.44, 8.184, 22.342], [10.185, 5.426, 24.108], [3.191, 9.3, 22.639], [2.627, 3.328, 15.858], [8.134, 6.119, 14.424], [10.623, 8.09, 15.748], [6.523, 1.061, 16.586], [6.55, 2.723, 14.932], [0.266, 2.933, 13.836], [8.42, 2.99, 19.55], [6.751, 3.692, 16.917], [10.159, 9.54, 16.059], [6.918, 6.447, 15.87], [10.461, 7.286, 17.021], [3.69, 5.774, 16.149], [6.653, 8.379, 18.735], [9.875, 3.148, 15.021], [3.114, 6.748, 19.927], [3.254, 4.24, 20.55], [0.948, 8.419, 13.017], [7.751, 9.853, 14.689], [9.715, 7.511, 14.606], [10.586, 2.729, 16.352], [5.978, 1.119, 13.948], [8.547, 0.223, 16.332], [3.295, 1.864, 12.517], [1.482, 8.167, 15.086], [1.36, 1.267, 12.75]]}, "run_times": ["melt and quench of 2 cells with the learned potential PET-MAD, 64 runs (169 atoms): 2,249 to 5,240 s each on 4 vCPUs (AMD EPYC, Intel Xeon).", "r²SCAN relaxation, 126 runs (169 atoms): 118 to 813 s each on 16 vCPUs (AMD EPYC, Intel Xeon).", "HSE06 single point, 3 runs (169 atoms): 500 to 731 s each on 16 vCPUs (AMD EPYC)."]}